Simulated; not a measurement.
{"formula": "RbGdS2", "space_group": "R-3m", "property": "lattice thermal conductivity", "of": {"temperature_K": 300}, "method": {"name": "the phonons' Boltzmann equation with three-phonon, four-phonon and isotope scattering but none by spins, and wave-like tunnelling between branches, on forces from r²SCAN+rVV10", "program": "The DFT code, phono3py 4.13 and FourPhonon 1.3, with our own scripts for the force constants", "known_error": "In our test of r²SCAN near 300 K on 44 crystals that are bonded in three dimensions, it lay typically 13% above single crystals' measured values and 50% above polycrystals', and one in ten was off by a factor of 2. None of those was a metal or a magnet, or held hydrogen."}, "notes": ["The conductivity is a mean over directions, for the perfect lattice as it is at 0 K, whether or not that survives to this temperature.", "The force constants were fitted to the forces in 78 randomly displaced supercells, with Born charges found by perturbation theory with PBEsol, on the crystal as relaxed in that.", "The strongest bonds set the cubic forces' share, which says little of a loosely held atom.", "The carriers' medians are weighted by the heat that each mode carries, and that of the free path needn't be the product of the other two. These medians follow whichever modes still carry the heat, so more scattering can raise them.", "Branches are counted from the lowest at each wavevector.", "The phonons' mesh has 3,969 wavevectors, and a listed mode's share of the heat is that of all its equivalent wavevectors together. The modes nearest Γ also stand for the longer waves that the mesh misses, so their shares, and those of the lowest frequencies, depend on the mesh.", "Tunnelling between branches is in the conductivity, and is left out of the shares of the heat and of the medians.", "The grains' walls are taken to scatter every phonon. The values by axis within one grain include tunnelling.", "The heat capacity and the diffusivity too are the vibrations' alone.", "Wavevectors q are in the reciprocal axes of the conventional cell.", "The remaining notes are on the crystal's structure and ground state.", "The gap in r²SCAN+rVV10 is typically 20 to 30% too narrow, by our tests.", "r²SCAN+rVV10 can choose the wrong magnetic order, or give one to a crystal that really has none."], "caution": "Some of these results are doubtful; see the notes after them.", "structure": {"cell": {"a": 4.091, "c": 22.829}, "sites": [["Rb", "3a", 0, 0, 0], ["Gd", "3b", 0, 0, 0.5], ["S", "6c", 0, 0, 0.2318]], "relaxed_in": "r²SCAN+rVV10", "starting_structure": "a measured one from the Crystallography Open Database"}, "values": {"conductivity_W_per_m_K": 4.4, "conductivity_by_axis_W_per_m_K": {"a": 5.1, "b": 5.1, "c": 2.9}, "isotopically_pure_conductivity_W_per_m_K": 4.4, "conductivity_in_100_nm_grains_W_per_m_K": 3.1, "conductivity_by_axis_within_one_100_nm_grain_W_per_m_K": {"a": 3.8, "b": 3.8, "c": 1.9}, "frequency_below_which_heat_is_carried_in_100_nm_grains_cm-1": {"50%": 63, "90%": 116}, "percent_of_heat_by_the_lowest_three_branches_in_100_nm_grains": 70, "lattice_thermal_diffusivity_mm2_per_s": 3.1, "isochoric_heat_capacity_MJ_per_m3_K": 1.42, "heat_carriers": {"median_free_path_nm": 27, "median_speed_km_per_s": 2.0, "median_lifetime_ps": 13, "percent_of_heat_capacity_that_carries_half_the_heat": 3.3}, "frequency_below_which_heat_is_carried_cm-1": {"50%": 56, "90%": 104}, "percent_of_heat_by_frequency_cm-1": {"0 to 20": 11, "20 to 40": 20, "40 to 60": 26, "60 to 80": 20, "80 to 100": 12, "100 to 120": 5, "120 to 140": 2, "over 140": 5}, "percent_of_heat_by_branch": {"1": 30, "2": 24, "3": 23, "4": 4, "5": 12, "6": 3, "7 to 12": 5}, "modes_that_carry_the_most_heat": [{"branch": 3, "at": "q = (1/21, 0, 0)", "equivalent_wavevectors": 6, "frequency_cm-1": 20, "speed_km_per_s": 4.5, "lifetime_ps": 51, "percent_of_heat": 2.4}, {"branch": 1, "at": "q = (0, 1/21, 1/3)", "equivalent_wavevectors": 6, "frequency_cm-1": 16, "speed_km_per_s": 2.6, "lifetime_ps": 140, "percent_of_heat": 2.1}, {"branch": 2, "at": "q = (1/21, 0, 1/3)", "equivalent_wavevectors": 6, "frequency_cm-1": 17, "speed_km_per_s": 2.6, "lifetime_ps": 120, "percent_of_heat": 1.8}, {"branch": 2, "at": "q = (1/21, 0, 0)", "equivalent_wavevectors": 6, "frequency_cm-1": 12, "speed_km_per_s": 2.8, "lifetime_ps": 83, "percent_of_heat": 1.5}, {"branch": 3, "at": "q = (0, 0, 1/3)", "equivalent_wavevectors": 2, "frequency_cm-1": 20, "speed_km_per_s": 4.1, "lifetime_ps": 87, "percent_of_heat": 1.4}, {"branch": 3, "at": "q = (1/21, 1/21, 0)", "equivalent_wavevectors": 6, "frequency_cm-1": 34, "speed_km_per_s": 4.2, "lifetime_ps": 38, "percent_of_heat": 1.2}, {"branch": 3, "at": "q = (0, 1/21, 1/3)", "equivalent_wavevectors": 6, "frequency_cm-1": 27, "speed_km_per_s": 4.0, "lifetime_ps": 32, "percent_of_heat": 1.1}, {"branch": 3, "at": "q = (0, 2/21, 1/3)", "equivalent_wavevectors": 6, "frequency_cm-1": 40, "speed_km_per_s": 3.8, "lifetime_ps": 37, "percent_of_heat": 0.9}], "heat_capacity_weighted_anharmonic_linewidth_percent_of_frequency": 1.7, "cubic_forces_at_classical_thermal_displacements_percent_of_harmonic": 20, "four_phonon_percent_of_heat_carrying_phonons_scattering": 10, "tunnelling_percent_of_conductivity": 2}, "ground_state": {"method": "r²SCAN+rVV10", "program": "dft", "energy_above_hull_meV_per_atom": 0, "magnetic_order": "antiferromagnetic"}, "notes_on_the_results": {"notes": ["The forces are those of the antiferromagnetic state that was calculated, at 0 K. Its spins then have less symmetry than the crystal, so the fit averages the force constants over their domains, and misses the harmonic forces by 0.9%. Heat that the spins carry is left out, and so is their scattering of phonons. That scattering would lower the lattice's part, above all where the spins are disordered. In our test at 300 K, MnF₂, MnO and MnTe, and NiO and Fe₂O₃ with a U, came out at 0.7 to 1.4 times their measured conductivities, but Cr₂O₃ at 3.4 times.", "The conductivity would be 13% higher without four-phonon scattering, and 4% lower in the relaxation-time approximation.", "Our own correction for the longest sound waves, which phono3py's mesh samples poorly, gives 6% of the conductivity.", "By the fitted force constants, the lowest optical mode at Γ is 74 cm⁻¹, moving the atoms mostly perpendicular to c, with 70% of its kinetic energy on Rb and 29% on Gd; and the lowest mode of the waves that double the cell, at q = (0, 0, 3/2), is 40 cm⁻¹, moving the atoms mostly perpendicular to c, with 80% of its kinetic energy on Gd and 20% on S. Under 40 cm⁻¹ the fit can be off by tens of cm⁻¹, and can hide a weak instability. A mode can be low because its atoms are heavy, so these shares needn't show which atom is held most loosely.", "A separate calculation of its harmonic spectrum, by frozen waves, found no imaginary mode at its own wavevectors."]}, "run_times": {"this_property": ["Drawing of randomly displaced supercells: 2 s on 4 vCPUs (AMD EPYC).", "r²SCAN+rVV10 single point, 82 runs (spin-polarised): from 9 s (24 atoms, 2×2×2 k-mesh) to 48 s (40 atoms, 18 k-points) on 16 vCPUs (AMD EPYC), summing to 27 min.", "PBEsol single point, 2 runs (8 atoms, spin-polarised): 10 s (48 k-points) and 15 s (200 k-points) on 4 vCPUs (AMD EPYC).", "PBEsol relaxation (8 atoms, 48 k-points, spin-polarised, 5 steps): 17 s on 4 vCPUs (AMD EPYC).", "PBEsol single point with band energies (8 atoms, 200 k-points, bands at 98 k-points, spin-polarised): 12 s on 16 vCPUs (AMD EPYC).", "PBEsol single point with band energies (8 atoms, 200 k-points, bands at 21 k-points, spin-polarised): 18 s on 4 vCPUs (AMD EPYC).", "PBEsol DFPT permittivity and Born charges with their ground state (8 atoms, 80 k-points, further k-points of its own for the field's response, spin-polarised): 19 s on 16 vCPUs (AMD EPYC).", "phono3py and FourPhonon, phonon Boltzmann transport with three-phonon scattering and randomly sampled four-phonon processes, after a fit of force constants to given forces (4 atoms, 3,969 three-phonon q-points): 3.6 min on 16 vCPUs (AMD EPYC).", "Together these used 8.4 vCPU-hours."]}}